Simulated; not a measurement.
{"formula": "Cr2UVO8", "space_group": "Cmmm", "property": "magnetic ground state among collinear orders", "method": {"name": "r²SCAN+U (U = 1 eV on Cr, 1 eV on uranium and 1 eV on V)", "program": "dft", "known_error": "On oxides and halides with a U in our tests, it told rightly whether a magnet has a net moment or is an antiferromagnet in 158 of 184, missed measured ordered moments by 0.3 μB on average, and gave an order to 10 of 11 that really have none."}, "notes": ["The moments are spins alone, and a site's is that within a sphere whose radius is about 0.4 of its atom's shortest bond.", "A label such as O2 counts that element's sites, in the structure's order.", "The values with spin–orbit coupling rest on a further run, with no atom moved and the spins started along c. All the others leave it out.", "In our tests on oxides, the gap in r²SCAN with a U missed measured ones by 0.5 eV on average, and was about as often too wide as too narrow."], "caution": "Some of these results are doubtful; see the notes after them.", "structure": {"cell": {"a": 6.449, "b": 6.548, "c": 6.225}, "sites": [["Cr", "4k", 0, 0, 0.2656], ["U", "2b", 0.5, 0, 0], ["V", "2c", 0.5, 0, 0.5], ["O", "4g", 0.1857, 0, 0], ["O", "4h", 0.2046, 0, 0.5], ["O", "8n", 0, 0.301, 0.2645]], "relaxed_in": "r²SCAN+U (U = 1 eV on Cr, 1 eV on uranium and 1 eV on V)", "starting_structure": "a calculated one from the Alexandria database"}, "values": {"magnetic_order": "ferromagnetic", "kind_of_order_is_decided_in_this_method": true, "net_moment_μB_per_formula_unit": 7.0, "magnetisation_T": 0.62, "site_moments_μB": {"Cr": 2.41, "U": 0.2, "V": 0.91, "O2": -0.07}, "with_spin_orbit": {"sizes_of_spin_moments_μB": {"Cr": 2.41, "U": 0.18, "V": 0.92}, "net_spin_moment_μB_per_formula_unit": 6.99}, "without_it_on_the_same_k_points": {"sizes_of_spin_moments_μB": {"Cr": 2.41, "U": 0.2, "V": 0.91}, "net_spin_moment_μB_per_formula_unit": 7.0}, "list_of_orders": [{"order": "parallel spins", "energy_meV_per_magnetic_atom": 0}, {"order": "spins opposed in none of the Cr–Cr pairs at 2.92 Å, all at 3.31 Å, none of the Cr–V pairs at 3.54 Å, none at 3.58 Å and none of the Cr–Cr pairs at 4.60 Å", "energy_meV_per_magnetic_atom": 5.1}, {"order": "spins opposed in half of the Cr–Cr pairs at 2.92 Å, half at 3.31 Å, 1/4 of the Cr–V pairs at 3.54 Å, 1/4 at 3.58 Å and 1/4 of the Cr–Cr pairs at 4.60 Å", "energy_meV_per_magnetic_atom": 13.2}, {"order": "spins opposed in all of the Cr–Cr pairs at 2.92 Å, none at 3.31 Å, half of the Cr–V pairs at 3.54 Å, half at 3.58 Å and all of the Cr–Cr pairs at 4.60 Å", "energy_meV_per_magnetic_atom": 22}]}, "ground_state": {"method": "r²SCAN+U", "program": "dft", "energy_above_hull_meV_per_atom": 66}, "notes_on_the_results": {"notes": ["By their coarse meshes of k-points, the list's energies can be several meV off.", "This is the lowest state found from 17 collinear starts. The list's distances and energies, per Cr or V atom, are from rougher runs with fewer k-points, on the structure relaxed from parallel spins. With the two compared states relaxed and with the full k-points, the best other state lies 5.0 meV per Cr or V atom higher. The list leaves out further states, from +23 up.", "The electrons with a U may settle in several states, and this is the lowest that a search found in this cell."]}}